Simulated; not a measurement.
{"material": "A free film of monoclinic (P2₁/c) ZrO2 with (-101) faces, 8 layers of cations thick, at its crystal's own lattice, with 1 × (O added as a peroxide) on each face of the cell", "series": ["A free film of monoclinic (P2₁/c) ZrO2 with (-101) faces, 8 layers of cations thick, at its crystal's own lattice, with both faces ended alike. What changes is the ending.", "A free film of a compound in the phase monoclinic (P2₁/c) with (-101) faces, 8 layers of cations thick, at its crystal's own lattice, with 1 × (O added as a peroxide) on each face of the cell. What changes is the compound.", "A free film of ZrO2 with faces that come from the fluorite cube's {110}, 8 layers of cations thick, at its crystal's own lattice, with 1 × (O added as a peroxide) on each face of the cell. What changes is the phase and its face.", "A free film of monoclinic (P2₁/c) ZrO2 with (-101) faces, 8 layers of cations thick, at its crystal's own lattice, with n × (O added as a peroxide) on each face of the cell. What changes is the number n."], "method": "Plane-wave PAW DFT in VASP 6.6.1, with static nuclei and a 600 eV cutoff, on a neutral periodic film of Zr16O34 with 14 Å of vacuum and a dipole correction. It was cut from the crystal's r²SCAN+rVV10 structure (indexed on a cell of 5.130, 5.234 and 5.291 Å at 90.0°, 99.1° and 90.0°), with a face of 5.234 × 6.760 Å at 90.0°. Energies are on a 2×1 k-mesh that is shifted off Γ. Levels are on a 2×2 one with Γ, which can miss a band's edge, and so are HSE06's energies, as differences from r²SCAN+rVV10's. One-shot HSE06 is HSE06's energy and levels on r²SCAN+rVV10's orbitals, without self-consistency. There is no vibrational energy, substrate or electrode. The learned potential PET-MAD, with an electrostatic term of ours, relaxed 369 arrangements of a face on 1 cut of the crystal, with the inside held, and then 48 whole films. It also relaxed 3 starts made from the forms that like films take at another thickness or strain, in a smaller cell or in a like compound. With steps from PET-MAD, r²SCAN+rVV10 relaxed 3 structures, and this is the lowest that keeps the phase. The others ended +0.01 and +0.02 eV from it. No larger cell was searched, and no other phase unless this film or a like one fell into it. Every atom was free, with no symmetry. The other functionals' values are single points on that structure and on its crystal's. By our own marks, a film keeps its phase if at most a twentieth of its middle layers' bonds break, as few are new, and as vectors they lie within 0.42 Å of the crystal's on average. A bond that moves by over 1.2 Å counts as broken.", "known_errors": ["We have no measured energy for this sort of ending.", "The crystals' ionisation energies in HSE06, one-shot or self-consistent, against 9 from photoemission on oxides and GaN: 7% off on average (our mark is 10%), and 3 are too large in size; the changes between them are 71% off (mark 50%), and 24 of 27 go the right way. This missed our marks.", "A search with twice the effort, from another seed, found a lower form, by over 0.02 J/m², in 3 of 34 films with an ending or moved ions that keep their phase. The largest gain was 0.09 J/m², or 8% of their mean surface energy.", "The records give the forms so found, but a film with no such start may have missed as much.", "In PBEsol, Quantum ESPRESSO's energies for each area differ from VASP's by 1.1% on average, in 82 of our bare films.", "On average over the 319 of our bare ZrO2 films that had both, one-shot HSE06 differs from self-consistent HSE06 by 0.2% in the energy for each area, +0.05 eV (+0.6%) in the ionisation energy and +0.12 eV (+2.4%) in the gap."], "thickness_at_the_crystal's_density_nm": 1.59, "r²SCAN+rVV10_phase": "Of the 78 bonds that its middle has as cut, it has broken 0, and it has made 0 new. As vectors they lie 0.06 Å from the crystal's. The coordination there is 6.7. So it keeps its phase.", "energies": {"about": "The film's energy over that of its crystal and the gases, for the area of its two faces, so it's their mean. The cell takes up 1 O2, as free molecules at 0 K.", "surface_energy_J_per_m2": {"r²SCAN+rVV10": 1.732, "r²SCAN": 1.54, "PBEsol": 1.379, "LDA": 1.499, "one-shot HSE06": 1.465, "HSE06": 1.458, "spread_as_percent_of_the_main_value": 20}, "the_compound's_usual_phase": "monoclinic (P2₁/c)", "the_film's_energy_over_that_phase's_crystal_and_the_gases_meV_per_cation": {"r²SCAN+rVV10": 478.2, "r²SCAN": 425.1, "PBEsol": 380.7, "LDA": 413.8, "one-shot HSE06": 404.3, "HSE06": 402.4}, "coverage": "2.83 × (O added as a peroxide) per nm²", "energy_of_the_change_from_the_bare_film_eV": {"for": "each (O added as a peroxide)", "r²SCAN+rVV10": 0.173, "r²SCAN": 0.165, "PBEsol": 0.083, "LDA": -0.039, "one-shot HSE06": 0.215, "HSE06": 0.201, "methods_agree_on_the_sign": "no"}}, "r²SCAN+rVV10_stress": {"about": "The film's stress beyond its crystal's, as the mean of its two faces. It's positive where a face would shrink, and x is along the cell's first axis.", "surface_stress_N_per_m": {"xx": -0.63, "yy": 3.47, "xy": 0.31}}, "levels_eV": {"the_top's_vacuum_over_the_bottom's": {"r²SCAN+rVV10": -1.13, "r²SCAN": -1.14, "PBEsol": -1.05, "LDA": -1.04, "HSE06": -1.23}, "about_the_edges": "Against the vacuum beside each face. The film's own edges are its last filled and first empty levels, wherever in the film they lie. The crystal's edges are those of the bulk, placed by the mean potential at the middle layers' cations, so they leave out surface states and confinement.", "the_film's_own_edges": {"r²SCAN+rVV10": {"top": {"ionisation_energy": 6.07, "electron_affinity": 2.88}, "bottom": {"ionisation_energy": 7.2, "electron_affinity": 4.01}, "gap": 3.18}, "one-shot HSE06": {"top": {"ionisation_energy": 6.93, "electron_affinity": 2.43}, "bottom": {"ionisation_energy": 8.06, "electron_affinity": 3.56}, "gap": 4.5}, "HSE06": {"top": {"ionisation_energy": 6.84, "electron_affinity": 2.51}, "bottom": {"ionisation_energy": 8.07, "electron_affinity": 3.74}, "gap": 4.34}}, "the_crystal's_edges": {"r²SCAN+rVV10": {"top": {"ionisation_energy": 7.06, "electron_affinity": 2.92}, "bottom": {"ionisation_energy": 8.19, "electron_affinity": 4.05}, "gap": 4.14}, "one-shot HSE06": {"top": {"ionisation_energy": 7.8, "electron_affinity": 2.48}, "bottom": {"ionisation_energy": 8.93, "electron_affinity": 3.61}, "gap": 5.31}, "HSE06": {"top": {"ionisation_energy": 7.77, "electron_affinity": 2.55}, "bottom": {"ionisation_energy": 9.01, "electron_affinity": 3.78}, "gap": 5.22}}, "change_in_the_crystal's_ionisation_energy_from_the_bare_film_as_the_faces'_mean": {"r²SCAN+rVV10": 0.96, "one-shot HSE06": 0.95, "HSE06": 1.05, "methods_agree_on_the_sign": "yes"}, "a_triplet's_energy_over_this_state_in_r²SCAN+rVV10": "about 3.3. "}, "r²SCAN+rVV10_structure": {"about": "Coordinations are Hoppe's effective ones, with their weighted bond lengths. An anion's charge is Bader's, with its hydrogens'. A face's anions are those down to 1.2 Å under its outer layer of cations.", "space_group_within_0.05_A": "P1", "its_cut_leaves_two_like_faces": true, "the_crystal": {"coordination": 6.7, "bond_A": 2.143, "bader_charge_e": 2.67, "anions": ["4 O on 3 cations at 2.10 Å, -1.31 e", "4 O on 4 cations at 2.21 Å, -1.36 e"]}, "layers_of_cations_from_the_top": {"coordination": [5.9, 6.8, 6.7, 6.8, 6.8, 6.7, 6.8, 5.6], "bond_A": [2.121, 2.142, 2.146, 2.144, 2.143, 2.145, 2.143, 2.096], "bader_charge_e": [2.61, 2.67, 2.67, 2.67, 2.68, 2.67, 2.68, 2.61]}, "spacings_between_them_A": [1.819, 1.973, 2.002, 1.969, 1.998, 2.038, 1.844], "their_changes_from_the_crystal's_percent": [-8.2, -0.5, 1.0, -0.7, 0.8, 2.8, -7.0], "each_face's_anions_and_any_foreign_ones_inside": {"top": ["4 O on 3 cations at 2.12 Å, -1.30 e", "2 O of a peroxide on 2 cations at 2.21 Å, -0.68 e"], "bottom": ["4 O on 3 cations at 2.11 Å, -1.31 e", "1 O of a peroxide on 1 cation at 1.99 Å, -0.56 e", "1 O of a peroxide on 2 cations at 2.24 Å, -0.70 e"]}, "cell_A": [[5.234, 0.0, 0.0], [0.0, 6.76, 0.0], [0.0, 0.0, 31.0]], "fractional_positions": {"O": "0.1200 0.8181 0.7737; 0.8400 0.8252 0.7645; 0.7767 0.3794 0.7375; 0.2434 0.3315 0.7302; 0.6375 0.0577 0.7027; 0.1227 0.9218 0.6922; 0.7382 0.6455 0.6764; 0.2602 0.5847 0.6677; 0.8593 0.3203 0.6403; 0.3650 0.1676 0.6373; 0.7601 0.9032 0.6110; 0.2419 0.8343 0.6015; 0.1527 0.4207 0.5758; 0.6554 0.5780 0.5746; 0.7467 0.1640 0.5475; 0.2632 0.0956 0.5389; 0.3470 0.6767 0.5128; 0.8447 0.8380 0.5095; 0.7602 0.4221 0.4831; 0.2448 0.3527 0.4749; 0.1668 0.9355 0.4501; 0.6696 0.0992 0.4444; 0.7472 0.6811 0.4192; 0.2625 0.6134 0.4111; 0.3325 0.1923 0.3863; 0.8243 0.3627 0.3765; 0.7651 0.9386 0.3555; 0.2542 0.8702 0.3454; 0.1904 0.4609 0.3238; 0.7079 0.6273 0.3102; 0.7490 0.1804 0.2900; 0.2732 0.1362 0.2844; 0.3879 0.7291 0.2508; 0.4744 0.5577 0.2263", "Zr": "0.9698 0.0942 0.7356; 0.0272 0.6020 0.7241; 0.5335 0.3535 0.6827; 0.4629 0.8729 0.6596; 0.9608 0.6092 0.6155; 0.0445 0.1307 0.5995; 0.5431 0.8715 0.5513; 0.4624 0.3862 0.5346; 0.9643 0.1303 0.4881; 0.0452 0.6454 0.4707; 0.5438 0.3876 0.4229; 0.4623 0.9079 0.4070; 0.9643 0.6494 0.3598; 0.0435 0.1675 0.3387; 0.5330 0.9163 0.2973; 0.4826 0.4115 0.2822"}}, "run_times": ["a crystal's r²SCAN+rVV10 relaxation in VASP, with steps from PET-MAD (12 atoms): 274 s on 16 vCPUs (AMD EPYC).", "a search of the faces with the learned potential PET-MAD, 5 runs (48 to 50 atoms): 136 to 309 s each on 16 vCPUs (AMD EPYC, Intel Xeon).", "a film's r²SCAN+rVV10 relaxation in VASP, with steps from PET-MAD, 4 runs (48 to 50 atoms): 588 to 1,374 s each on 16 vCPUs (AMD EPYC).", "relaxations with the learned potential PET-MAD, 4 runs (48 to 50 atoms): 28 to 42 s each on 8 vCPUs (AMD EPYC, Intel Xeon).", "a film's single points in VASP, in r²SCAN+rVV10, r²SCAN, PBEsol and the LDA, with Bader's charges by critic2, 2 runs (48 to 50 atoms): 662 to 713 s each on 16 vCPUs (AMD EPYC, Intel Xeon).", "a film's r²SCAN+rVV10 single point in VASP, as a triplet (50 atoms): 1,816 s on 16 vCPUs (Intel Xeon).", "a film's one-shot HSE06 single point in VASP, after one in r²SCAN+rVV10, 2 runs (48 to 50 atoms): 820 to 918 s each on 16 vCPUs (AMD EPYC).", "a film's HSE06 single point in VASP, after one in r²SCAN+rVV10, 2 runs (48 to 50 atoms): 4,230 to 6,503 s each on 32 vCPUs (AMD EPYC, Intel Xeon).", "a crystal's single points in VASP, in r²SCAN+rVV10, r²SCAN, PBEsol and the LDA, with Bader's charges by critic2 (12 atoms): 153 s on 8 vCPUs (AMD EPYC).", "a crystal's one-shot HSE06 single point in VASP, after one in r²SCAN+rVV10, 2 runs (12 atoms): 177 to 197 s each on 8 vCPUs (AMD EPYC).", "a crystal's HSE06 single point in VASP, after one in r²SCAN+rVV10 (12 atoms): 1,122 s on 16 vCPUs (AMD EPYC).", "a crystal's single points in VASP, in r²SCAN+rVV10, r²SCAN, PBEsol and the LDA, with Bader's charges by critic2 (12 atoms): 179 s on 16 vCPUs (AMD EPYC).", "a crystal's HSE06 single point in VASP, after one in r²SCAN+rVV10 (12 atoms): 1,148 s on 32 vCPUs (AMD EPYC).", "a molecule's r²SCAN+rVV10 relaxation in VASP, with steps from PET-MAD, and its single points in the other functionals (2 atoms): 832 s on 16 vCPUs (AMD EPYC)."]}